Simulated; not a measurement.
{"material": "amorphous Sn₁₅As₁₃Ge₇Se₆₅", "family": "selector and phase-change alloys", "design": {"base": "Se", "second": "Sn", "second_percent": 15, "third": "Ge", "third_percent": 7, "fourth": "As", "fourth_percent": 13}, "nominal_atomic_percent": {"As": 13.0, "Ge": 7.0, "Se": 65.0, "Sn": 15.0}, "method": "A learned potential (a NEP) cooled 6 melts of about 100 atoms (starting temperature 1200 K) at 0.7 K/ps, under 0.3 GPa, and another, PET-MAD, annealed them. r²SCAN+rVV10 then relaxed each glass's atoms and volume at 0 K. The melts were cooled under a load, which was chosen to bring six trial glasses near their measured densities. So fast a quench leaves more disorder than a real glass has, and the composition may really crystallise or unmix. VASP then calculated the cells in r²SCAN+rVV10 at one k-point, without spin. A cell counts as relaxed if no force is over 0.15 eV/Å. A learned potential proposes how the ions follow a strain or a field, and directions in which it slides are pinned. That can leave one cell's modulus a fifth too high. The moduli are Voigt's averages, an upper bound. Neighbours are counted within 0.4 Å of the sum of their covalent radii but not across four-membered rings, and their means are over the atoms. The mean bond length averages each kind of bond's median. The formation energy is from the elements' crystals and molecules, whose runs had their own cutoff and k-meshes, with no correction. The electrons' responses are plain r²SCAN's. The spectrum is of independent electrons on a finer mesh, with the empty bands raised by HSE06's shift. Tauc's line is fitted where α is 100,000 to 400,000 per cm. The index is at 1550 nm, from that spectrum alone. The index leaves out the defects' absorption, below the Tauc gap or under 0.25 eV in r²SCAN. A nearly gapless cell's index can be a fifth from the others'.", "check_against_measurements": {"summary": "Against measurements on chalcogenide films and glasses, this method's mean error, and its root-mean-square error in a change, were: density 3% low and 4% (32 cases, and 1 with no value); Young's modulus 14% low and 20% (32 cases); index 7% high and 11% (18 cases); dielectric constant κ 4% high and 24% (8 cases, and 2 with no value); Tauc gap 22% low and 29% (27 cases). Over amorphous materials of all sorts, they were 1% high and 2% for 50 bond lengths, and 1% high and 13% for 53 coordination numbers. Between like materials the Tauc gap did no better than predicting no change. There were too few cases to judge dielectric constant κ. No formation energy or thermal conductivity was compared.", "properties": {"density": {"bar": "met", "least_change_taken_as_resolved": "10%"}, "Young's modulus": {"bar": "missed, with an error in a change of 20%, against a bar of 13% and 44% for predicting no change", "least_change_taken_as_resolved": "22%"}, "refractive index": {"bar": "missed, with an error in a change of 11%, against a bar of 3.5% and 22% for predicting no change", "least_change_taken_as_resolved": "13%"}, "mean bond length": {"bar": "missed, with an error in a change of 2.7% among films, against a bar of 2% and 22% for predicting no change", "least_change_taken_as_resolved": "4%"}, "mean coordination number": {"bar": "missed, with an error in a change of 13% (15% among films), against a bar of 10% and 69% for predicting no change", "least_change_taken_as_resolved": "17%"}}, "failed": {"Tauc gap, between like materials": "an error in a change of 29%, against a bar of 9% and 24% for predicting no change"}}, "remarks": ["Tauc's line is fitted to the cells' mean r²SCAN spectrum of independent electrons, raised by that much, where α is 100,000 to 400,000 cm⁻¹."], "density_g_per_cm3": {"mean": 4.707, "standard_error": 0.039, "cells": 6}, "youngs_modulus_gpa": {"mean": 17.579, "standard_error": 1.426, "cells": 6}, "refractive_index": {"mean": 2.87, "standard_error": 0.075, "cells": 4}, "static_dielectric_constant": {"mean": 13.564, "standard_error": 1.225, "cells": 4}, "tauc_gap_ev": {"mean": 1.25, "standard_error": 0.084, "cells": 4}, "mean_coordination": {"mean": 2.597, "standard_error": 0.015, "cells": 6}, "mean_bond_length_angstrom": {"mean": 2.49, "standard_error": 0.007, "cells": 6}, "formation_energy_ev_per_atom": {"mean": -0.181, "standard_error": 0.004, "cells": 6}, "reuss_lower_bound_on_youngs_modulus_gpa": 15.046, "neighbours": {"As": {"As": {"number": 0.051, "median_distance_angstrom": 2.477}, "Se": {"number": 2.936, "median_distance_angstrom": 2.431}, "Sn": {"number": 0.026, "median_distance_angstrom": 2.684}}, "Ge": {"Se": {"number": 4.0, "median_distance_angstrom": 2.378}}, "Se": {"As": {"number": 0.587, "median_distance_angstrom": 2.431}, "Ge": {"number": 0.431, "median_distance_angstrom": 2.378}, "Se": {"number": 0.215, "median_distance_angstrom": 2.359}, "Sn": {"number": 0.862, "median_distance_angstrom": 2.601}}, "Sn": {"As": {"number": 0.022, "median_distance_angstrom": 2.684}, "Se": {"number": 3.733, "median_distance_angstrom": 2.601}}}, "spectrum": {"note": "Near and below the gap it includes the defect states that so fast a quench leaves.", "photon_energy_ev": [0.2, 0.7, 1.2, 1.7, 2.2, 2.7, 3.2, 3.7, 4.2], "epsilon_2": [0.0, 0.0, 0.293, 1.561, 3.8, 5.656, 6.994, 8.109, 8.7]}, "notes_on_the_results": {"remarks": ["HSE06's highest filled and lowest empty levels at Γ, which may be a defect's, lie 1.38, 1.13, 0.97, 1.19 eV apart in the cells. It puts the six levels on each side of the gap 0.48 eV further apart, on average, than r²SCAN does.", "The cells' own indices are 2.834, 2.773, 3.082, 2.779, and those cells' mean density is 4.709 g/cm³."]}, "run_times": ["melt and quench on a learned NEP in LAMMPS, and an anneal on PET-MAD-S 1.6, 6 runs (98 to 102 atoms): 732 to 770 s each on 4 vCPUs (Intel Xeon).", "r²SCAN+rVV10 relaxation in VASP, 6 runs (98 to 102 atoms): 496 to 1,951 s each on 16 vCPUs (AMD EPYC, Intel Xeon).", "r²SCAN response to a field in VASP, 4 runs (98 to 102 atoms): 1,419 to 1,893 s each on 16 vCPUs (AMD EPYC, Intel Xeon).", "r²SCAN+rVV10 force constants in VASP, 4 runs (98 to 102 atoms): 407 to 621 s each on 16 vCPUs (AMD EPYC, Intel Xeon).", "r²SCAN+rVV10 elastic constants in VASP, 6 runs (98 to 102 atoms): 607 to 1,223 s each on 16 vCPUs (AMD EPYC, Intel Xeon).", "HSE06 levels in VASP, 4 runs (98 to 102 atoms): 157 to 455 s each on 16 vCPUs (AMD EPYC, Intel Xeon).", "r²SCAN optical spectrum in VASP, 4 runs (98 to 102 atoms): 497 to 1,010 s each on 16 vCPUs (AMD EPYC)."]}